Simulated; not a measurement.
{"formula": "MgRh5", "space_group": "Cm", "property": "magnetic moments under pressure", "method": {"name": "r²SCAN, from cells of slightly less and more volume with the shape and atoms relaxed, at 0 K", "program": "dft", "known_error": "In our tests of r²SCAN on three strongly magnetic metals, the net moment's fall with pressure was within 12% of the measured one in two of them, but three times too small in YFe₂, and in 29 crystals whose d ln m/d ln V was 1 or more, another meta-GGA found no magnetic order in half, and typically differed by a factor of two in the rest."}, "caution": "The crystal's structure or ground state is in some doubt; see the notes after the results.", "values": {"log_moment_slope_with_log_volume": 14.9, "hydrostatic_bulk_modulus_GPa": 217}, "structure": {"cell": {"a": 9.786, "b": 2.728, "c": 6.528, "beta": 104.54}, "sites": [["Mg", "2a", 0, 0, 0], ["Rh", "2a", 0.0533, 0, 0.6098], ["Rh", "2a", 0.328, 0, 0.6659], ["Rh", "2a", 0.3808, 0, 0.2823], ["Rh", "2a", 0.6605, 0, 0.3331], ["Rh", "2a", 0.726, 0, 0.9498]], "relaxed_in": "r²SCAN", "starting_structure": "a calculated one from the Materials Project"}, "ground_state": {"method": "r²SCAN", "program": "dft", "energy_above_hull_meV_per_atom": 67, "magnetic_order": "ferromagnetic", "kind_of_order_is_decided_in_this_method": false}, "notes_on_the_results": {"notes": ["With 2% less and more volume (steps of 0.02 in ln V), and the shape and atoms relaxed, in the same magnetic order, the pressure changes by +4.57 and −4.12 GPa, which is a bulk modulus of 217 GPa. Each 1% of volume changes a by 0.31%, b by 0.33% and c by 0.36%, and the angles too.", "The integral of the spin density's size, which is 0.12 μB per atom, changes by −31.76% when squeezed and by +27.75% when stretched, so d ln m/d ln V is 14.88. The net moment changes by −0.199 and +0.173 μB per formula unit.", "The remaining notes are on the crystal's structure and ground state.", "The magnetic order is undecided, since the lowest states are too close to rank with confidence. DFT often gives a metal weak moments that the real one lacks, so this one's may not be real."]}, "run_times": {"this_property": ["r²SCAN relaxation in a fixed cell, 9 runs (6 atoms, 1,152 k-points, spin-polarised): from 47 s (2 steps) to 2.2 min (4 steps) on 16 vCPUs (Intel Xeon), summing to 12 min."]}}